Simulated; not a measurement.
{"film": "Mo", "face": "Mo(110)", "precursor": "MoO2(acac)2", "co_reactants": ["O2", "CH3OH"], "abbreviations": {"Hacac": "acetylacetone (enol), C5H8O2", "acac": "acetylacetonate, C5H7O2"}, "about": "A calculated cycle of thermal atomic layer deposition (ALD), in growth on one face of the film itself, so it says nothing of nucleation on another material. Its values are calculated, and use a measurement only where they say so. The precursor and the process may never have been tried, and volatility wasn't calculated. * marks an adsorbed species, (g) a gas and (s) a solid. Formulas show which atoms are joined, and no multiple bonds.", "caveat": "In rev-vdW-DF2's tests of this slab with Cl, CO and an adatom, a finer k-mesh than the energies' moved an energy of adsorption by up to 0.03 eV (1.5%), a wider cell (where the site was the same) by 0.02 eV (0.8%), and more held layers by 0.02 eV (0.9%), where the percentages are of those energies' mean size.", "series": ["Thermal ALD on Mo(110) with O2 and then CH3OH, in which the metal's precursor changes", "Thermal ALD on Mo(110) from MoO2(acac)2, in which the co-reactant changes", "Thermal ALD from MoO2(acac)2 and O2 and then CH3OH, in which the film or its face changes"], "conditions": "MoO2(acac)2 at 10 Pa for 2 s, then O2 at 100 Pa for 10 s, then CH3OH at 100 Pa for 10 s, each followed by 5 s in vacuum.", "method": {"slab": "The slab was cut from the crystal at rev-vdW-DF2's lattice (a = 3.149 Å), and is 6.7 Å thick, with its lowest 50% of atoms held.", "dft": "Plane-wave PAW DFT in our DFT code. Each adsorbed fragment and each step was calculated alone on a slab about 11 to 14 Å wide. Learned potentials proposed poses and paths, and rev-vdW-DF2 gave the structures and the adsorbates' harmonic vibrations. r²SCAN+rVV10, optB88-vdW and RPBE are single points on those. optB88-vdW is close kin to rev-vdW-DF2, so their agreement shows little. RPBE has no dispersion, and can leave a molecule unbound on those structures, which acts as a false barrier to its landing, so its kinetics means little for bulky precursors.", "network": "The steps were listed by rule: the loss of each ligand, the scissions of small fragments, chosen transfers of H and of ligands, and the ways to volatile products. A step outside that list may be faster. A metal complex or silane that any of our cycles doses is taken only in the pose in which it lands, even where a step makes it on the face. Some have a form that is lower by 0.2 to about 2 eV, so such a step can be far too slow. A larger ligand breaks down only by the one or two routes that a rough search with the learned potential PET-MAD found easiest, and takes H in one order. That choice matters: for one Ru precursor, adding other cycles' carbon fragments cut the growth 7 to 600 times, and the precursor's own deposition thousands of times.", "rates": "Harmonic transition-state theory, on the adsorbates' own modes less a saddle's lowest, with those under 50 cm⁻¹ raised to that, and ideal gases with their full entropy. There's no tunnelling, and equivalent paths count once. Diffusion and a molecule's landing in its adsorbed state are assumed to have no barrier. An atom joins or leaves a solid, with no barrier, as a bare adatom. On a flat face a lone one usually lies well above the solid, so the last ligand may leave more easily at a real step or island. A metal atom can also do so with one of the face's O, as at a kink, and in a further run with one halogen. Either can give etching, which may or may not be real. Where DFT's layers of a compound film's own elements, or of Al or Zn, gather into islands, atoms also pass straight between those and the solids, which can speed etching as well as growth, though a step's values are a lone adatom's. Other atoms first have to leave theirs.", "simulation": "Our own mean-field rate equations, with 15 sites a nm² and nothing fitted to measurements, ran from the clean face for up to 100 cycles. Residues can go on building up for thousands, so even a growth that isn't marked as still changing may later fall, or stop. By-products never return, one with a metal, Si or B but no C or H leaves no faster than its vapour pressure in that functional allows (where it isn't also a reactant, and the calculated solids and 100 Pa of O2 can make it up; RPBE's is often many powers of ten above the others', and can give false etching), and the face keeps its structure. In a cycle, residues stay on top and block the face, and a solid that their chemical potentials favour is only noted. The precursor was also run by itself, on the steps that all its cycles on this face share, and once more with its metal's carbides, nitrides, oxides and phosphides free to grow and one atomic layer of the film within reach. Any carbon of its own can also become graphite, with no barrier, in a third such run, and in no other. In those three its own O, and its N except on a nitride, are crowded as its other fragments are. No other solid has a surface of its own, so the model can miss the growth of an oxide that ends a real window. The cycles ended sooner only where they repeated exactly, or were very slow to integrate. Any others are marked as still changing if their deposit varied by over 5% plus 0.005 atoms a nm² in the last 30, unless they swing. A swing's mean can depend on the time steps. Bare foreign adatoms that are under 1e-20 a site name no solid, unless the face also holds islands of them, or bare carbon chains.", "crowding": "A fragment's binding weakens as in DFT's layers of it, or of one with the same two or more atoms other than H, and steeply beyond the densest, which a small cell can make too sharp for a large ligand. Any other, and NH3, is raised by the layer's spreading pressure times its van der Waals footprint, and if it's volatile by at most its binding. Any attraction in DFT's layers is left out, unless single atoms gather into islands. A gas with a calculated vapour pressure counts as volatile above 1e-4 Pa, a sharp switch that can itself start or stop the growth. Only this cycle's own layers lend their curves, so another cycle on this face may crowd the same fragment differently. A molecule that may lie on top of the layer takes almost no room, so one that evaporates slowly can pile up past a layer. A metal complex's saddle is raised as its reactants are, and any other by the mean of its two sides. There are no hydrogen bonds between unlike species, so NH3 and H2O are hindered too much. In 5678 of our rev-vdW-DF2 calculations of a fragment or a saddle in a layer of another, made after this rule was chosen, the mean rise was 0.52 eV, and 0.80 eV by this rule, whose mean error was 0.50 eV (77% of the rises' mean size). 40% of those layers were of O, CO, Cl or F, and 75% on pure metals. A full layer can jam, since a step's products need their whole size in it, which can give a false lack of growth. Growth can be very sensitive to those sizes: making one residue 7% smaller cut one cycle's a hundredfold, and giving fragments that differ only in H their own sizes, in place of one, moved some onsets by over 200 K, in several functionals alike. The model also assumes that H crowds only H, that bare metal atoms crowd only each other, that a co-reactant's own O, N, halogen, Si, B, Al or Zn species crowd only each other (but for O beside a halide or oxide precursor), and that all the rest crowd each other. In DFT's layers those groups do crowd each other. The assumption stands in for a real layer's defects and for reactions on top of it, so the groups' amounts can add up to more than a real face holds. One further run has a single group. Where a layer was calculated in two cells, and its lone fragment binds more strongly in the wider one than in the narrower, that gain is left out, as is any smaller repulsion."}, "checks_against_measurements": ["This model missed our pass mark against published processes (70% of each outcome right, and temperatures within 50 K, better than guessing their median and 75% in order). So did an earlier version, whose cases guided its changes. It ran at its own doses, on flat faces, and is fitted to no case, but wasn't built blind to any. Growth counted, self-limited or not, at any temperature that the paper tried, unless one foreign solid stayed favoured. The figures are rev-vdW-DF2's. Its new cases are too few for a pass. Of 6 processes that grew the metal, it grew it in 3, but all of those are just old cases with one more dose. In 6 that grew an oxide or a nitride, it grew no metal, but nothing else either. For 7 precursors, its temperatures of decomposition were a mean 219 K from the published ones (42% of the absolute temperature; +162 K with its sign), or 120 K (23%; +40 K) if their carbon can become graphite, against 85 K for guessing their median. Many of the published ones are only upper bounds, and one is disputed. On the old cases, which are no test of the changes, it grew the metal in 19 of the 24 that did (RPBE in 4, and rev-vdW-DF2 in 2 if every adsorbate crowds every other), and wrongly in 3 of the 11 that didn't. It was off by 78 K (16%; +58 K) in 18 lowest reported temperatures of growth, against 47 K for guessing, and by 267 K (50%; +255 K) in 8 of decomposition, or 126 K (24%; +37 K) with graphite, against 86 K. Temperatures outside 50 to 650 °C count as those ends, and without graphite 9 of the 15 precursors didn't decompose below 650 °C. Most of the processes that grew the metal burn the ligands of Ru, Rh or Ir, and none confirms the model's growth from a chloride, or of a silicide or an aluminide.", "Every one was too far uphill in every method, so the methods' spread doesn't show this error. VASP repeated three of them in all but RPBE, and was a further 0.05 to 0.36 eV uphill (2% to 13% of the error). In rev-vdW-DF2, 93 differences between them of over 0.3 eV (5.1 on average) were 15% off, and 95% had the right sign. So rev-vdW-DF2 missed our pass mark (0.5 eV and 15%). For 3 that burn two precursors' ligands, the mean absolute error was 5.53 eV (8.9% of the mean size) in rev-vdW-DF2, 4.46 (7.1%) in r²SCAN+rVV10, 5.67 (9.1%) in optB88-vdW and 4.88 (7.8%) in RPBE. So rev-vdW-DF2 missed our pass mark (the same).", "Against 15 barriers of small molecules on Ru, Rh, Ir and NiAl, derived from measurements (three are those of functionals that match molecular beams, one of them RPBE), the mean absolute error was 0.41 eV (46% of the mean size) in rev-vdW-DF2, 0.50 (55%) in r²SCAN+rVV10, 0.35 (39%) in optB88-vdW and 0.16 (18%) in RPBE. On average rev-vdW-DF2 put the 7 from the gas 0.56 eV (77%) too low, the 5 splittings on the surface 0.29 eV (31%) too low and the 3 recombinations 0.28 eV (22%) too high. In rev-vdW-DF2, 29 differences between them of over 0.2 eV (0.87 on average) were 58% off, and 86% had the right sign. So rev-vdW-DF2 missed our pass mark (0.2 eV and 25%, with differences under 50% off and 85% right in sign). RPBE met it. Trends between faces are barely tested. No measured case had a halogen, a precursor or a large ligand, or was on Mo or a silicide.", "Against 9 binding energies of H, O and small molecules on Ru, Rh and Ir, derived from measurements, the mean absolute error was 0.33 eV (29% of the mean size) in rev-vdW-DF2, 0.49 (43%) in r²SCAN+rVV10, 0.33 (29%) in optB88-vdW and 0.29 (25%) in RPBE. In rev-vdW-DF2, all of them were too strong. RPBE's error is mostly that of NH₃ and two alkanes, which it binds too weakly or not at all. In rev-vdW-DF2, 7 differences between them of over 0.2 eV (0.61 on average) were 25% off, and 100% had the right sign. So rev-vdW-DF2 missed our pass mark (0.2 eV and 25%, with differences under 50% off and 85% right in sign). Trends between faces are barely tested. No measured case had a halogen, a precursor or a large ligand, or was on Mo or a compound."], "this_network": {"fragments": 97, "steps": {"with a saddle": 178, "with no saddle on their lowest proposed path": 1, "with an estimated top": 8}, "layers": 11}, "how_steps_are_given": "Each functional's list is the reaction energy and the barrier (electronic, in eV), and log10 of the rate constant per second at 200, 300 and 400 °C. All are for the bare face, and count from reactants that lie apart, so crowding changes them. A rate is the constant times each reactant's coverage, and a landing's is for one site at its dose's pressure. The bonds and the prefactor are rev-vdW-DF2's, and the prefactor goes with the electronic barrier at 300 °C. The lists of fastest steps rank only scissions, chosen transfers and desorption, and not additions or most other reverse steps, which may be faster.", "cycle": {"simulation": "rev-vdW-DF2's at 400 °C", "outcome": "no growth of Mo, with solid MoO2 favoured", "route": "A closed route for one unit of film, which doesn't run at any useful rate. It's pieced together from the commonest steps in any of that simulation's cycles, with a preference for taking up a co-reactant and for ordinary by-products. On balance this route takes up no CH3OH.", "net": {"reaction": "MoO2(acac)2(g) + 1/4 O2(g) → Mo(s) + 7/2 CH3CHO(g) + 3 CO(g)", "electronic energy, and free energy at 200, 300 and 400 °C with each gas at 1 bar, in eV": {"rev-vdW-DF2": [5.69, 1.04, 0.16, -0.7], "r²SCAN+rVV10": [6.25, 1.59, 0.72, -0.14], "optB88-vdW": [5.78, 1.13, 0.25, -0.61], "RPBE": [4.18, -0.48, -1.35, -2.21]}, "agreement": "The functionals disagree on the sign at 300 °C, where they differ by up to 2.07 eV, or 334% of its mean size.", "by_other_methods": {"about": "Enthalpy at 298 K, partly from measurement. The gases and the solid's free atoms are in each method, in Gaussians, with rev-vdW-DF2's vibrations. The atoms condense by their elements' measured enthalpies of sublimation (CRC Handbook, 2000), and a compound forms from its elements in rev-vdW-DF2. It has no spin–orbit coupling, whose lowering of a heavy atom would put deposition further downhill. No rate or simulation uses it. Against the tabulated enthalpies of 12 reductions of gaseous halides and oxides by H₂, the mean absolute error was 0.46 eV (20% of the mean size) in ωB97M-V, 0.55 (23%) in ωB97M(2) and 0.35 (15%) in CCSD(T). So ωB97M-V missed our pass mark (0.5 eV and 15%). On the 26 reactions by which the slabs' methods were checked, the mean absolute error was 0.72 eV (21% of the mean size) in ωB97M-V, 0.85 (25%) in ωB97M(2) and 0.32 (9.4%) in CCSD(T). On the 3 that burn ligands, the mean absolute error was 1.68 eV (2.7% of the mean size) in ωB97M-V, 1.68 (2.7%) in ωB97M(2) and 0.32 (2.1%) in CCSD(T) (on the 1 that gave a value). No scored case had Rh or Ir.", "enthalpy_at_25_°C_eV": {"CCSD(T)": 3.01, "ωB97M-V": 2.66, "ωB97M(2)": 3.55}}}, "doses": [{"dose": "MoO2(acac)2", "sum": "MoO2(acac)2(g) → Mo(s) + 7/2 CH3CHO(g) + 3/2 C2* + 5/2 O*", "steps": [{"step": "MoO2(acac)2(g) → MoO2(acac)2*", "rev-vdW-DF2": [-6.0, 0.0, 3.7, 3.6, 3.6], "r²SCAN+rVV10": [-6.67, 0.0, 3.7, 3.6, 3.6], "optB88-vdW": [-5.95, 0.0, 3.7, 3.6, 3.6], "RPBE": [-2.74, 0.0, 3.7, 3.6, 3.6]}, {"step": "MoO2(acac)2* → MoO2(acac)* + acac*", "rev-vdW-DF2": [0.04, 12.0, 12.1, 12.2], "r²SCAN+rVV10": [-1.7, 0.09, 11.5, 11.7, 11.8], "optB88-vdW": [-1.32, 0.04, 12.1, 12.2, 12.3], "RPBE": [-0.49, 0.23, 10.1, 10.5, 10.8], "bonds_at_the_saddle": "Mo–O 2.63 Å", "log10_prefactor": 12.5}, {"step": "MoO2(acac)* → MoO(acac)* + O*", "rev-vdW-DF2": [-0.91, 0.22, 10.4, 10.9, 11.3], "r²SCAN+rVV10": [-0.95, 0.3, 9.6, 10.2, 10.7], "optB88-vdW": [-1.0, 0.12, 11.5, 11.8, 12.0], "RPBE": [-1.32, 0.0, 13.0, 13.1, 13.1], "bonds_at_the_saddle": "Mo–O 2.63 Å", "log10_prefactor": 12.9}, {"step": "MoO(acac)* → MoO* + acac*", "rev-vdW-DF2": [0.57, 0.98, 2.5, 4.3, 5.6], "r²SCAN+rVV10": [0.58, 1.04, 1.8, 3.7, 5.1], "optB88-vdW": [0.51, 0.91, 3.1, 4.8, 6.0], "RPBE": [0.62, 1.09, 1.2, 3.3, 4.7], "bonds_at_the_saddle": "Mo–O 2.86 Å", "log10_prefactor": 12.9}, {"step": "MoO* → Mo(s) + O*, as at a kink, with no saddle by assumption", "reaction_energy_eV": {"rev-vdW-DF2": -1.58, "r²SCAN+rVV10": -1.63, "optB88-vdW": -1.51, "RPBE": -1.52}}, {"step": "acac* → CH3C(CH)O* + CH3CO*", "times": "7/2", "rev-vdW-DF2": [-0.4, 0.47, 8.3, 9.2, 9.8], "r²SCAN+rVV10": [-0.48, 0.45, 8.5, 9.3, 9.8], "optB88-vdW": [-0.31, 0.49, 8.1, 9.0, 9.6], "RPBE": [-0.47, 0.41, 8.9, 9.7, 10.2], "bonds_at_the_saddle": "C–C 1.96 Å", "log10_prefactor": 13.3}, {"step": "CH3C(CH)O* → CH3CCH* + O*", "times": "7/2", "rev-vdW-DF2": [-2.28, 0.11, 12.0, 12.1, 12.3], "r²SCAN+rVV10": [-2.43, 0.1, 12.1, 12.3, 12.4], "optB88-vdW": [-2.29, 0.11, 12.0, 12.2, 12.3], "RPBE": [-2.24, 0.18, 11.2, 11.5, 11.7], "bonds_at_the_saddle": "C–O 1.62 Å", "log10_prefactor": 13.1}, {"step": "CH3CCH* → CH2CCH* + H*", "times": "7/2", "rev-vdW-DF2": [0.11, 0.67, 7.2, 8.2, 8.9], "r²SCAN+rVV10": [0.1, 0.7, 6.8, 7.9, 8.6], "optB88-vdW": [0.16, 0.74, 6.4, 7.5, 8.3], "RPBE": [0.22, 0.77, 6.0, 7.2, 8.1], "bonds_at_the_saddle": "C–H 1.64 Å", "log10_prefactor": 14.1}, {"step": "CH2CCH* → CHCCH* + H*", "times": "7/2", "rev-vdW-DF2": [-0.33, 0.69, 7.1, 8.1, 8.8], "r²SCAN+rVV10": [-0.42, 0.66, 7.4, 8.4, 9.1], "optB88-vdW": [-0.25, 0.81, 5.9, 7.1, 8.0], "RPBE": [-0.17, 0.85, 5.4, 6.7, 7.6], "bonds_at_the_saddle": "C–H 1.44 Å", "log10_prefactor": 14.2}, {"step": "CHCCH* → CHC* + CH*", "times": "7/2", "rev-vdW-DF2": [-0.78, 0.51, 7.9, 8.9, 9.5], "r²SCAN+rVV10": [-0.92, 0.51, 8.0, 8.9, 9.6], "optB88-vdW": [-0.83, 0.51, 8.0, 9.0, 9.6], "RPBE": [-0.83, 0.5, 8.1, 9.0, 9.6], "bonds_at_the_saddle": "C–C 1.96 Å", "log10_prefactor": 13.4}, {"step": "CHC* → C2* + H*", "times": "7/2", "rev-vdW-DF2": [-0.15, 1.0, 3.8, 5.5, 6.6], "r²SCAN+rVV10": [-0.21, 1.02, 3.6, 5.3, 6.5], "optB88-vdW": [-0.14, 1.05, 3.3, 5.1, 6.3], "RPBE": [-0.1, 1.05, 3.3, 5.0, 6.3], "bonds_at_the_saddle": "C–H 1.39 Å", "log10_prefactor": 14.3}, {"step": "CH* → C* + H*", "times": "2", "rev-vdW-DF2": [-0.01, 1.11, 2.3, 4.2, 5.5], "r²SCAN+rVV10": [-0.03, 1.18, 1.5, 3.5, 4.9], "optB88-vdW": [0.04, 1.17, 1.6, 3.6, 5.0], "RPBE": [0.16, 1.24, 0.9, 3.0, 4.5], "bonds_at_the_saddle": "C–H 1.53 Å", "log10_prefactor": 13.9}, {"step": "CH3CO* + H* → CH3CHO*", "times": "7/2", "rev-vdW-DF2": [0.57, 0.86, 3.8, 5.5, 6.6], "r²SCAN+rVV10": [0.6, 0.92, 3.3, 5.0, 6.2], "optB88-vdW": [0.55, 0.87, 3.8, 5.4, 6.6], "RPBE": [0.52, 0.82, 4.2, 5.8, 6.9], "bonds_at_the_saddle": "C–H 1.57 Å", "log10_prefactor": 13.1}, {"step": "CH3CHO* → CH3CHO(g)", "times": "7/2", "rev-vdW-DF2": [2.13, 2.13, -4.5, -0.7, 2.0], "r²SCAN+rVV10": [2.4, 2.4, -7.4, -3.1, 0.0], "optB88-vdW": [2.1, 2.1, -4.2, -0.4, 2.3], "RPBE": [1.13, 1.13, 6.1, 8.1, 9.5], "log10_prefactor": 18.1}, {"step": "2 C* → C2*", "rev-vdW-DF2": [-0.13, 1.65, -4.3, -1.3, 0.9], "r²SCAN+rVV10": [-0.1, 1.72, -5.0, -1.9, 0.4], "optB88-vdW": [-0.21, -3.5, -0.6, 1.4], "RPBE": [-0.35, 1.39, -1.5, 1.1, 2.8], "bonds_at_the_saddle": "C–C 2.06 Å", "log10_prefactor": 13.2}, {"step": "C2* + O* → CCO*", "times": "3", "rev-vdW-DF2": [2.17, 2.7, -15.2, -10.2, -6.7], "r²SCAN+rVV10": [2.36, 2.87, -17.0, -11.7, -8.0], "optB88-vdW": [2.22, 2.74, -15.7, -10.6, -7.0], "RPBE": [1.98, 2.7, -15.2, -10.2, -6.7], "bonds_at_the_saddle": "C–O 1.58 Å", "log10_prefactor": 13.5}, {"step": "CCO* + CH* → CHC(C)O*", "times": "3/2", "rev-vdW-DF2": [0.78, 1.3, -1.6, 0.8, 2.5], "r²SCAN+rVV10": [0.86, 1.37, -2.3, 0.3, 2.1], "optB88-vdW": [0.8, 1.32, -1.7, 0.7, 2.4], "RPBE": [0.98, 1.48, -3.5, -0.7, 1.2], "bonds_at_the_saddle": "C–C 1.98 Å", "log10_prefactor": 12.3}, {"step": "CHC(C)O* + H* → CH2C(C)O*", "times": "3/2", "rev-vdW-DF2": [-0.09, 0.91, 3.2, 4.9, 6.2], "r²SCAN+rVV10": [-0.02, 1.02, 2.0, 3.9, 5.3], "optB88-vdW": [-0.2, 0.91, 3.2, 5.0, 6.2], "RPBE": [-0.22, 0.92, 3.1, 4.9, 6.1], "bonds_at_the_saddle": "C–H 1.67 Å", "log10_prefactor": 13.0}, {"step": "CH2C(C)O* + CCO* → CH2C(O)CC(C)O*", "times": "3/2", "rev-vdW-DF2": [0.4, 1.05, 1.8, 3.8, 5.2], "r²SCAN+rVV10": [0.35, 1.18, 0.4, 2.6, 4.2], "optB88-vdW": [0.44, 1.03, 2.0, 4.0, 5.3], "RPBE": [0.71, 1.01, 2.2, 4.1, 5.5], "bonds_at_the_saddle": "C–C 1.93 Å", "log10_prefactor": 13.0}, {"step": "CH2C(O)CC(C)O* + H* → CH2C(O)CC(CH)O*", "times": "3/2", "rev-vdW-DF2": [0.36, 0.5, 2.7, 4.2], "r²SCAN+rVV10": [0.43, 1.29, -0.8, 1.6, 3.3], "optB88-vdW": [0.36, 1.18, 0.3, 2.5, 4.1], "RPBE": [0.34, 1.15, 0.7, 2.8, 4.3], "bonds_at_the_saddle": "C–H 1.52 Å", "log10_prefactor": 12.9}, {"step": "CH2C(O)CC(CH)O* + H* → CH3C(O)CC(CH)O*", "times": "3/2", "rev-vdW-DF2": [-0.01, 0.86, 3.8, 5.4, 6.5], "r²SCAN+rVV10": [0.07, 0.98, 2.5, 4.4, 5.7], "optB88-vdW": [-0.07, 0.89, 3.5, 5.2, 6.4], "RPBE": [-0.18, 0.82, 4.2, 5.7, 6.8], "bonds_at_the_saddle": "C–H 1.51 Å", "log10_prefactor": 13.0}, {"step": "CH3C(O)CC(CH)O* + H* → CH3C(O)CC(CH2)O*", "times": "3/2", "rev-vdW-DF2": [0.21, 1.05, 1.7, 3.7, 5.1], "r²SCAN+rVV10": [0.36, 1.2, 0.1, 2.4, 4.0], "optB88-vdW": [0.07, 1.06, 1.7, 3.7, 5.1], "RPBE": [0.0, 1.0, 2.3, 4.2, 5.6], "bonds_at_the_saddle": "C–H 1.62 Å", "log10_prefactor": 13.0}, {"step": "CH3C(O)CC(CH2)O* + H* → CH3C(O)CC(CH3)O*", "times": "3/2", "rev-vdW-DF2": [0.85, 3.9, 5.5, 6.7], "r²SCAN+rVV10": [0.31, 0.93, 3.1, 4.8, 6.1], "optB88-vdW": [0.15, 0.88, 3.6, 5.2, 6.4], "RPBE": [-0.01, 0.84, 4.1, 5.6, 6.8], "bonds_at_the_saddle": "C–H 1.45 Å", "log10_prefactor": 13.0}, {"step": "CH3C(O)CC(CH3)O* + H* → acac*", "times": "3/2", "rev-vdW-DF2": [0.52, 1.01, 2.0, 3.8, 5.2], "r²SCAN+rVV10": [0.54, 0.95, 2.5, 4.3, 5.6], "optB88-vdW": [0.47, 1.07, 1.3, 3.3, 4.7], "RPBE": [0.58, 0.4, 2.5, 4.0], "bonds_at_the_saddle": "C–H 1.56 Å", "log10_prefactor": 12.7}]}, {"dose": "O2", "sum": "1/4 O2(g) + 3/2 C2* + 5/2 O* → 3 CO(g)", "steps": [{"step": "O2(g) → O2*", "times": "1/4", "rev-vdW-DF2": [-1.65, 0.0, 5.2, 5.1, 5.1], "r²SCAN+rVV10": [-1.42, 0.0, 5.2, 5.1, 5.1], "optB88-vdW": [-1.7, 0.0, 5.2, 5.1, 5.1], "RPBE": [-1.24, 0.0, 5.2, 5.1, 5.1]}, {"step": "O2* → 2 O*, with no saddle by assumption", "times": "1/4", "note": "Many starts of O2* fell apart as they relaxed on the learned potential PET-MAD, so the simulation lets it split and rejoin with no saddle, beside any path that has one. DFT didn't test that.", "reaction_energy_eV": {"rev-vdW-DF2": -6.85, "r²SCAN+rVV10": -7.38, "optB88-vdW": -6.89, "RPBE": -6.29}}, {"step": "C2* + O* → CCO*", "times": "3/2", "values": "as above"}, {"step": "CCO* → CO* + C*", "times": "3/2", "rev-vdW-DF2": [-0.3, 0.84, 4.9, 6.4, 7.5], "r²SCAN+rVV10": [-0.37, 0.89, 4.4, 6.1, 7.2], "optB88-vdW": [-0.3, 0.79, 5.4, 6.9, 7.9], "RPBE": [-0.23, 0.64, 7.0, 8.2, 9.1], "bonds_at_the_saddle": "C–C 1.78 Å", "log10_prefactor": 13.9}, {"step": "C* + O* → CO*", "times": "3/2", "rev-vdW-DF2": [1.73, 2.56, -13.8, -9.0, -5.7], "r²SCAN+rVV10": [1.88, 2.79, -16.1, -11.0, -7.4], "optB88-vdW": [1.71, 2.54, -13.5, -8.8, -5.5], "RPBE": [1.4, 2.42, -12.3, -7.8, -4.7], "bonds_at_the_saddle": "C–O 1.88 Å", "log10_prefactor": 13.5}, {"step": "CO* → CO(g)", "times": "3", "rev-vdW-DF2": [1.97, 1.97, -4.7, -1.1, 1.4], "r²SCAN+rVV10": [2.17, 2.17, -6.7, -2.8, -0.1], "optB88-vdW": [1.91, 1.91, -4.0, -0.5, 1.8], "RPBE": [1.45, 1.45, 0.9, 3.5, 5.3], "log10_prefactor": 16.2}]}]}, "competing_reactions": {"fastest_steps_of_each_reactant_and_ligand": {"MoO2(acac)2*": [{"step": "MoO2(acac)2* → MoO2(acac)* + acac*", "values": "as above"}, {"step": "MoO2(acac)2* → MoO(acac)2* + O*", "rev-vdW-DF2": [10.6, 10.9, 11.2], "r²SCAN+rVV10": [-1.76, 0.24, 10.1, 10.5, 10.8], "optB88-vdW": [-1.47, 0.2, 10.5, 10.8, 11.1], "RPBE": [-0.64, 0.46, 7.7, 8.5, 9.1], "bonds_at_the_saddle": "Mo–O 2.32 Å", "log10_prefactor": 12.6}, {"step": "MoO2(acac)2* → MoO2(CH3C(O)CC(CH3)O)(acac)* + H*", "rev-vdW-DF2": [7.8, 8.7, 9.3], "r²SCAN+rVV10": [-1.36, 0.68, 6.9, 7.9, 8.6], "optB88-vdW": [-0.97, 0.68, 6.9, 7.9, 8.7], "RPBE": [0.07, 0.7, 6.6, 7.7, 8.5], "bonds_at_the_saddle": "C–H 1.57 Å", "log10_prefactor": 13.9}, {"step": "MoO2(acac)2* → MoO2(acac)2(g)", "rev-vdW-DF2": [6.0, 6.0, -42.7, -31.5, -23.7], "r²SCAN+rVV10": [6.67, 6.67, -49.8, -37.4, -28.7], "optB88-vdW": [5.95, 5.95, -42.2, -31.1, -23.3], "RPBE": [2.74, 2.74, -8.0, -2.9, 0.7], "log10_prefactor": 21.3}], "O2*": [{"step": "O2* → 2 O*", "rev-vdW-DF2": [-6.85, 0.08, 11.6, 11.7, 11.8], "r²SCAN+rVV10": [-7.38, 0.05, 11.9, 12.0, 12.1], "optB88-vdW": [-6.89, 0.08, 11.6, 11.8, 11.9], "RPBE": [-6.29, 0.14, 11.0, 11.2, 11.4], "bonds_at_the_saddle": "O–O 1.30 Å", "log10_prefactor": 12.4}, {"step": "O2* → O2(g)", "rev-vdW-DF2": [1.65, 1.65, -1.2, 1.7, 3.7], "r²SCAN+rVV10": [1.42, 1.42, 1.2, 3.7, 5.4], "optB88-vdW": [1.7, 1.7, -1.8, 1.2, 3.3], "RPBE": [1.24, 1.24, 3.1, 5.3, 6.8], "log10_prefactor": 16.2}], "CH3OH*": [{"step": "CH3OH* → CH3O* + H*", "rev-vdW-DF2": [0.25, 11.6, 11.7, 11.9], "r²SCAN+rVV10": [-1.69, 0.25, 11.5, 11.7, 11.8], "optB88-vdW": [-1.58, 0.28, 11.2, 11.4, 11.6], "RPBE": [-1.29, 0.41, 9.8, 10.3, 10.6], "bonds_at_the_saddle": "O–H 1.18 Å", "log10_prefactor": 13.9}, {"step": "CH3OH* + O* → CH3O* + OH*", "rev-vdW-DF2": [-0.46, 0.17, 11.4, 11.5, 11.6], "r²SCAN+rVV10": [-0.53, 0.15, 11.6, 11.7, 11.7], "optB88-vdW": [-0.47, 11.2, 11.3, 11.4], "RPBE": [-0.18, 0.4, 9.0, 9.5, 9.9], "bonds_at_the_saddle": "O–H 1.23 Å, H–O 1.19 Å", "log10_prefactor": 13.0}, {"step": "acac* + CH3OH* → Hacac* + CH3O*", "rev-vdW-DF2": [-0.34, 0.16, 10.7, 10.8, 10.8], "r²SCAN+rVV10": [-0.41, 0.16, 10.6, 10.7, 10.8], "optB88-vdW": [-0.23, 0.17, 10.5, 10.7, 10.7], "RPBE": [-0.03, 0.44, 7.7, 8.3, 8.7], "bonds_at_the_saddle": "O–H 1.47 Å, O–H 1.08 Å", "log10_prefactor": 12.2}, {"step": "CH3OH* → CH3OH(g)", "rev-vdW-DF2": [0.84, 0.84, 7.7, 9.1, 10.0], "r²SCAN+rVV10": [0.96, 0.96, 6.4, 8.0, 9.1], "optB88-vdW": [0.87, 0.87, 7.4, 8.8, 9.8], "RPBE": [0.27, 0.27, 13.0, 13.1, 13.1], "log10_prefactor": 16.5}], "acac*": [{"step": "acac* + CH3OH* → Hacac* + CH3O*", "values": "as above"}, {"step": "acac* → CH3CCHC(CH3)O* + O*", "rev-vdW-DF2": [-1.75, 0.35, 10.2, 10.7, 11.1], "r²SCAN+rVV10": [-1.87, 0.32, 10.5, 11.0, 11.3], "optB88-vdW": [-1.69, 0.42, 9.4, 10.1, 10.6], "RPBE": [0.46, 9.0, 9.7, 10.2], "bonds_at_the_saddle": "C–O 1.85 Å", "log10_prefactor": 13.8}, {"step": "acac* → CH3C(O)CC(CH3)O* + H*", "rev-vdW-DF2": [-0.52, 0.48, 9.3, 10.0, 10.5], "r²SCAN+rVV10": [-0.54, 0.42, 10.0, 10.6, 11.0], "optB88-vdW": [-0.47, 0.6, 8.1, 9.0, 9.6], "RPBE": [-0.58, 0.58, 8.3, 9.2, 9.8], "bonds_at_the_saddle": "C–H 1.56 Å", "log10_prefactor": 14.3}]}, "the_precursor_alone": {"about": "One dose and purge of the precursor on the clean face at 400 °C, in rev-vdW-DF2's simulation.", "gases_given_off_less_taken_up_per_nm2": {"H2(g)": 6.5, "MoO2(acac)2(g)": -0.93, "CO(g)": 0.32}, "left_on_each_nm2": {"O*": 5.2, "C2*": 4.1, "C*": 0.69}, "one_of_its_routes": "MoO2(acac)2(g) → Mo(s) + 7 H2(g) + 5 C2* + 6 O*", "steps": [{"step": "MoO2(acac)2(g) → MoO2(acac)2*", "values": "as above"}, {"step": "MoO2(acac)2* → MoO2(acac)* + acac*", "values": "as above"}, {"step": "MoO2(acac)* → MoO(acac)* + O*", "values": "as above"}, {"step": "MoO(acac)* → MoO* + acac*", "values": "as above"}, {"step": "acac* → CH3C(O)CC(CH3)O* + H*", "times": "2", "values": "as above"}, {"step": "CH3C(O)CC(CH3)O* → CH3CCC(CH3)O* + O*", "times": "2", "rev-vdW-DF2": [-1.7, 0.3, 9.8, 10.3, 10.7], "r²SCAN+rVV10": [-1.89, 0.22, 10.7, 11.1, 11.3], "optB88-vdW": [0.32, 9.7, 10.2, 10.6], "RPBE": [-1.64, 0.47, 8.0, 8.9, 9.4], "bonds_at_the_saddle": "C–O 1.88 Å", "log10_prefactor": 13.0}, {"step": "CH3CCC(CH3)O* → CH3CCCCH3* + O*", "times": "2", "rev-vdW-DF2": [-1.42, 0.23, 10.9, 11.2, 11.5], "r²SCAN+rVV10": [-1.5, 0.27, 10.5, 11.0, 11.3], "optB88-vdW": [-1.4, 0.22, 11.0, 11.3, 11.6], "RPBE": [-1.36, 0.24, 10.8, 11.2, 11.5], "bonds_at_the_saddle": "C–O 1.80 Å", "log10_prefactor": 13.3}, {"step": "CH3CCCCH3* → CH3CCCCH2* + H*", "times": "2", "rev-vdW-DF2": [-0.1, 0.6, 7.8, 8.7, 9.3], "r²SCAN+rVV10": [-0.15, 0.62, 7.5, 8.5, 9.1], "optB88-vdW": [-0.08, 0.67, 7.0, 8.0, 8.8], "RPBE": [-0.01, 0.68, 6.9, 8.0, 8.7], "bonds_at_the_saddle": "C–H 1.60 Å", "log10_prefactor": 13.9}, {"step": "CH3CCCCH2* → CH3CCCCH* + H*", "times": "2", "rev-vdW-DF2": [-0.72, 0.41, 9.8, 10.4, 10.7], "r²SCAN+rVV10": [-0.86, 0.34, 10.6, 11.0, 11.2], "optB88-vdW": [-0.63, 0.53, 8.5, 9.3, 9.8], "RPBE": [-0.56, 0.56, 8.2, 9.0, 9.6], "bonds_at_the_saddle": "C–H 1.46 Å", "log10_prefactor": 13.9}, {"step": "CH3CCCCH* → CH2CCCCH* + H*", "times": "2", "rev-vdW-DF2": [0.05, 0.62, 7.6, 8.5, 9.2], "r²SCAN+rVV10": [0.02, 0.64, 7.3, 8.3, 9.0], "optB88-vdW": [0.07, 0.69, 6.9, 7.9, 8.7], "RPBE": [0.15, 0.73, 6.5, 7.6, 8.4], "bonds_at_the_saddle": "C–H 1.58 Å", "log10_prefactor": 14.0}, {"step": "CH2CCCCH* → CHCCCCH* + H*", "times": "2", "rev-vdW-DF2": [-0.5, 0.52, 8.6, 9.3, 9.8], "r²SCAN+rVV10": [-0.64, 0.45, 9.3, 9.9, 10.3], "optB88-vdW": [-0.39, 0.67, 7.0, 8.0, 8.7], "RPBE": [-0.34, 0.69, 6.8, 7.8, 8.5], "bonds_at_the_saddle": "C–H 1.46 Å", "log10_prefactor": 13.8}, {"step": "CHCCCCH* → CHCCC* + CH*", "times": "2", "rev-vdW-DF2": [-0.7, 0.53, 8.0, 9.0, 9.6], "r²SCAN+rVV10": [-0.81, 0.53, 8.1, 9.0, 9.7], "optB88-vdW": [-0.76, 0.51, 8.2, 9.1, 9.7], "RPBE": [-0.75, 0.52, 8.1, 9.0, 9.7], "bonds_at_the_saddle": "C–C 1.97 Å", "log10_prefactor": 13.6}, {"step": "CHCCC* → CHC* + C2*", "times": "2", "rev-vdW-DF2": [-0.93, 0.56, 7.3, 8.3, 9.0], "r²SCAN+rVV10": [-1.02, 0.61, 6.8, 7.9, 8.7], "optB88-vdW": [-0.99, 0.56, 7.4, 8.4, 9.1], "RPBE": [-0.98, 0.57, 7.2, 8.2, 9.0], "bonds_at_the_saddle": "C–C 1.91 Å", "log10_prefactor": 13.3}, {"step": "CHC* → C2* + H*", "times": "2", "values": "as above"}, {"step": "MoO* → Mo(s) + O*, as at a kink, with no saddle by assumption", "values": "as above"}, {"step": "CH* → C* + H*", "times": "2", "values": "as above"}, {"step": "2 C* → C2*", "values": "as above"}, {"step": "2 H* → H2*, with no saddle by assumption", "times": "7", "note": "Many starts of H2* fell apart as they relaxed on the learned potential PET-MAD, so the simulation lets it split and rejoin with no saddle, beside any path that has one. DFT didn't test that.", "reaction_energy_eV": {"rev-vdW-DF2": 1.01, "r²SCAN+rVV10": 1.13, "optB88-vdW": 0.99, "RPBE": 0.95}}, {"step": "H2* → H2(g)", "times": "7", "rev-vdW-DF2": [0.4, 0.4, 10.5, 11.1, 11.6], "r²SCAN+rVV10": [0.49, 0.49, 9.5, 10.3, 10.9], "optB88-vdW": [0.35, 0.35, 11.0, 11.6, 11.9], "RPBE": [0.21, 0.21, 12.6, 12.8, 13.0], "log10_prefactor": 14.7}]}, "by_thermodynamics": {"about": "Each reactant's most favourable overall reaction by itself or with the film, whatever its rate, among the calculated solids and this network's gases, by rev-vdW-DF2's free energy at 300 °C.", "MoO2(acac)2": {"reaction": "22 Mo(s) + MoO2(acac)2(g) → 10 Mo2C(s) + 3 MoO2(s) + 7 H2(g)", "electronic energy, and free energy at 200, 300 and 400 °C with each gas at 1 bar, in eV": {"rev-vdW-DF2": [-9.83, -14.19, -14.71, -15.26], "r²SCAN+rVV10": [-9.15, -13.51, -14.02, -14.58], "optB88-vdW": [-9.86, -14.22, -14.74, -15.29], "RPBE": [-4.79, -9.15, -9.66, -10.22]}, "agreement": "The functionals agree on the sign at 300 °C, where they differ by up to 5.08 eV, or 38% of its mean size."}, "O2": {"reaction": "Mo(s) + O2(g) → MoO2(s)", "electronic energy, and free energy at 200, 300 and 400 °C with each gas at 1 bar, in eV": {"rev-vdW-DF2": [-6.27, -5.32, -5.13, -4.94], "r²SCAN+rVV10": [-6.48, -5.53, -5.34, -5.15], "optB88-vdW": [-6.56, -5.61, -5.42, -5.23], "RPBE": [-5.19, -4.23, -4.04, -3.86]}, "agreement": "The functionals agree on the sign at 300 °C, where they differ by up to 1.38 eV, or 28% of its mean size."}, "CH3OH": {"reaction": "5/2 Mo(s) + CH3OH(g) → Mo2C(s) + 1/2 MoO2(s) + 2 H2(g)", "electronic energy, and free energy at 200, 300 and 400 °C with each gas at 1 bar, in eV": {"rev-vdW-DF2": [-1.41, -2.13, -2.19, -2.26], "r²SCAN+rVV10": [-1.32, -2.03, -2.09, -2.16], "optB88-vdW": [-1.53, -2.25, -2.31, -2.38], "RPBE": [-0.63, -1.35, -1.41, -1.48]}, "agreement": "The functionals agree on the sign at 300 °C, where they differ by up to 0.90 eV, or 45% of its mean size."}}, "decomposition_in_the_gas": {"method": "Single points in Gaussian bases in our DFT code, on PBE0-D3(BJ) structures, for the single steps that a search with the learned potential OrbMol-v2 found likeliest. Saddles have transition-state theory's rates, and bonds that break without one a ceiling, from rejoining at every collision. The rates are for 10 Pa of the vapour in 100 Pa of N2, and are forward ones alone, so less is lost where the products rejoin. Surfaces, chains and routes of several steps aren't counted, and can be far faster. Against 5 measured rates of silanes' and aluminium alkyls' eliminations at high pressure, the rates were off by a mean factor of 18.1 in ωB97M-V, 19.8 in PBE0-D3(BJ) and 86.0 in r²SCAN-D4. As free-energy barriers, in ωB97M-V, 8 differences between them of over 0.2 eV (0.68 on average) were 29% off, and 100% had the right sign. So ωB97M-V missed our pass mark (tenfold, with differences under 50% off and 85% right in sign). No transition metal's rate was checked, nor the slowing at low pressure. These rates aren't in the simulation.", "MoO2(acac)2": {"fastest_at_400_°C": "MoO2(acac)2 → MoO2(CH3C(O)CHC(CH2)O) + Hacac", "log10 of the calculated channels' forward rate per second at 200, 300 and 400 °C": {"ωB97M-V": [-7.6, -4.1, -1.4], "PBE0-D3(BJ)": [-6.2, -2.9, -0.6], "r²SCAN-D4": [-5.9, -2.7, -0.4], "ωB97M(2)": [-8.1, -4.5, -2.0], "CCSD(T)": [-8.0, -4.4, -1.9]}}, "O2": {"fastest_at_400_°C": "O2 → 2 O", "log10 of a ceiling on the calculated channels' forward rate per second at 200, 300 and 400 °C": {"ωB97M-V": [-48.3, -38.7, -32.0], "PBE0-D3(BJ)": [-49.1, -39.4, -32.5], "r²SCAN-D4": [-51.4, -41.2, -34.1], "ωB97M(2)": [-47.9, -38.4, -31.7], "CCSD(T)": [-45.8, -36.6, -30.2]}}, "CH3OH": {"fastest_at_400_°C": "CH3OH → CH3 + OH", "log10 of a ceiling on the calculated channels' forward rate per second at 200, 300 and 400 °C": {"ωB97M-V": [-27.2, -20.1, -15.0], "PBE0-D3(BJ)": [-26.3, -19.3, -14.4], "r²SCAN-D4": [-24.5, -17.9, -13.2], "ωB97M(2)": [-27.5, -20.3, -15.2], "CCSD(T)": [-26.8, -19.7, -14.8]}}}}, "simulated_growth": {"about": "Simulated every 25 °C. Growth is the metal's atoms a nm² in the last cycle, and counts from 0.15. It's unlimited, as in chemical vapour deposition, if it's over 30 or if a dose of the precursor by itself still deposits over a quarter as much after 200 to 1,900 s of it, on the shared steps, which lack any traps or routes that this cycle's add. That deposit may then still be changing, by tenfold or more. What one reactant deposits otherwise is named at about that share, and etching is a net loss of the metal. Such rates assume an endless supply of gas. Self-limited growth needn't be saturated, since the cycle may clear the residues that stop a reactant by itself. A window is where growth is self-limited, the metal's share of the deposit is within 9 at.% of the film's, the precursor doesn't go on depositing with its residues, and no foreign solid is named. One is named only if it's favoured at the end of every dose (in unlimited growth, of the precursor's), among the elements and the incomplete set of compounds, nearly all binary, that were calculated. The face also has to hold over one atom a nm² of each of its foreign elements, even if only in whole ligands, so a solid may be favoured within a window too. Of several, the one that gains most for each of its atoms is named, though another may be more stable. All four functionals put every checked deposition from a halide, a carbonyl or RuO4 too far uphill, by about half of its enthalpy's mean size, so a lack of growth, or etching, may be false even where they agree.", "doubt": "The precursor's carbon has no sink in the model's main runs, so any that stays shuts the face, and limits the growth by assumption. A lack of deposition by the precursor alone, or a window's upper end, is therefore no sign that it's stable. In the other limit, if its carbon can also become graphite with no barrier, which may be too easy, the precursor alone first goes on depositing at 625 °C in rev-vdW-DF2. Only bare C atoms and chains become graphite, so any other fragments can jam the face, and delay that by over 100 K. Near or below the simulated amounts of O*, DFT's layers rebuild the face or react, so their saturation is unsure, and a real face may go on reacting.", "rev-vdW-DF2": {"outcomes": {"50 to 75 °C": "no growth of Mo, with solid C favoured", "100 to 200 °C": "no growth of Mo, with solid MoO2 favoured", "225 to 275 °C": "no growth of Mo, with solid C favoured", "300 to 650 °C": "no growth of Mo, with solid MoO2 favoured"}, "°C": [100, 150, 200, 250, 300, 350, 400], "Mo in a cycle": [0, 0, 0, 0, 0, 0, 0], "Mo from the precursor alone, with no sink for its carbon": [0, 0, 0, 0, 0, 0, 0], "Mo from the precursor alone, if its residues can form solids, and its carbon graphite, with no barrier": [0, 0, 0.011, 0, 0, 0, 0], "C left in broken ligands by its first dose": [5.0, 6.1, 9.4, 9.3, 9.2, 9.0, 9.0], "at_400_°C_where_the_cycles_give_no_growth": {"left_on_each_nm2": {"O*": 15}}}, "r²SCAN+rVV10": {"outcomes": {"50 to 100 °C": "no growth of Mo, with solid C favoured", "125 to 650 °C": "no growth of Mo, with solid MoO2 favoured"}, "°C": [100, 150, 200, 250, 300, 350, 400], "Mo in a cycle": [0, 0, 0, 0, 0, 0, 0], "Mo from the precursor alone, with no sink for its carbon": [0, 0, 0, 0, 0, 0, 0], "Mo from the precursor alone, if its residues can form solids, and its carbon graphite, with no barrier": [0, 0.014, 0.014, 0, 0, 0, 0], "C left in broken ligands by its first dose": [5.1, 5.8, 9.4, 9.3, 9.3, 9.1, 9.0], "at_400_°C_where_the_cycles_give_no_growth": {"left_on_each_nm2": {"O*": 15}}}, "optB88-vdW": {"outcomes": {"50 °C": "no growth of Mo, with solid C favoured", "75 to 150 °C": "no growth of Mo, with solid MoO2 favoured", "175 to 300 °C": "no growth of Mo, with solid C favoured", "325 to 650 °C": "no growth of Mo, with solid MoO2 favoured"}, "°C": [100, 150, 200, 250, 300, 350, 400], "Mo in a cycle": [0, 0, 0, 0, 0, 0, 0], "Mo from the precursor alone, with no sink for its carbon": [0, 0, 0, 0, 0, 0, 0], "Mo from the precursor alone, if its residues can form solids, and its carbon graphite, with no barrier": [0, 0.0066, 0, 0, 0, 0], "C left in broken ligands by its first dose": [5.7, 9.7, 9.6, 9.3, 9.1, 8.8, 8.9], "at_400_°C_where_the_cycles_give_no_growth": {"left_on_each_nm2": {"O*": 16}}}, "RPBE": {"outcomes": {"50 to 200 °C": "no growth of Mo, with solid C favoured", "225 to 650 °C": "no growth of Mo, with solid Mo4O11 favoured"}, "°C": [100, 150, 200, 250, 300, 350, 400], "Mo in a cycle": [0, 0, 0, 0, 0, 0, 0], "Mo from the precursor alone, with no sink for its carbon": [0, 0, 0, 0, 0, 0, 0], "Mo from the precursor alone, if its residues can form solids, and its carbon graphite, with no barrier": [0, 0, 0, 0, 0, 0, 0], "C left in broken ligands by its first dose": [5.4, 7.1, 6.7, 5.6, 4.7, 4.5, 4.4], "at_400_°C_where_the_cycles_give_no_growth": {"left_on_each_nm2": {"O*": 14}}}, "rev-vdW-DF2, if every adsorbate crowds every other": {"50 °C": "no growth of Mo, with solid MoO2 favoured", "75 to 325 °C": "no growth of Mo, with solid C favoured", "350 to 650 °C": "no growth of Mo, with solid MoO2 favoured"}}, "one_simulated_cycle": {"about": "Cycle 3 of rev-vdW-DF2's simulation at 400 °C, on each nm². Only the largest amounts are given.", "doses": [{"dose": "MoO2(acac)2", "gases_given_off_less_taken_up": {"O2(g)": 0.0087}, "left_after_its_purge": {"O*": 15}}, {"dose": "O2", "gases_given_off_less_taken_up": {"O2(g)": -0.049}, "left_after_its_purge": {"O*": 15}}, {"dose": "CH3OH", "gases_given_off_less_taken_up": {"O2(g)": 0.04}, "left_after_its_purge": {"O*": 15}}]}, "simulated_window_up_to_400_°C": {"rev-vdW-DF2": "none", "r²SCAN+rVV10": "none", "optB88-vdW": "none", "RPBE": "none", "agreement": "No functional has one.", "rev-vdW-DF2, if every adsorbate crowds every other": "none"}}